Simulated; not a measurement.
{"formula": "PdPt6Cu5", "space_group": "P2/m", "property": "orbital make-up of the electronic states", "method": {"name": "r²SCAN, with Löwdin's projections of the states", "program": "our DFT code", "known_error": "In our tests on 61 crystals, our DFT code and VASP agreed within 0.05 eV on a centre and 1 point on a share nine times in ten, but another choice of orbitals often changes a share by 10 to 60% of itself, and typically moves a centre by 0.1 eV, or by 0.3 for an early metal's d and 0.7 for a metal's p."}, "notes": ["Our DFT code projects the states on free atoms' orbitals, made orthogonal by Löwdin's method, and our own script averages over energy, so counts and shares are approximate.", "A shell's centre is the mean energy of the middle 80% of its filled states, over all its element's atoms, and its marks are the means around their 10% and 90% points. Its count includes its share of the bonds, so a formally empty shell has one too.", "Energies are from the Fermi level, and states are counted down to −12 eV. A shell may have gaps between its marks, so its centre is a mean and needn't be a level. Weight in a distant band can pull a mark far out, and the centre too.", "Densities of states are of both spins, and are converged to about 5%, except beside narrow peaks and in dips. Those at the Fermi level are averaged over about 0.1 eV, so beside a steep edge they take in its tail.", "The rest of the states lies in shells that aren't named, such as most elements' outer s, or in no orbital, as between the atoms. Most metals' empty p shells aren't projected on, so their neighbours' counts and shares take in part of that weight.", "These states are calculated without spin–orbit coupling, which would split Pt 5d."], "structure": {"cell": {"a": 4.612, "b": 5.449, "c": 6.596, "beta": 92.13}, "sites": [["Pd", "1a", 0, 0, 0], ["Pt", "2j", 0.5, 0.2546, 0], ["Pt", "4o", 0.1764, 0.2519, 0.3391], ["Cu", "1b", 0, 0.5, 0], ["Cu", "2m", 0.3288, 0, 0.6673], ["Cu", "2n", 0.3261, 0.5, 0.6684]], "relaxed_in": "r²SCAN", "starting_structure": "a calculated one from the Alexandria database"}, "values": {"filled_shells": {"Pd 4d": {"electrons_per_atom": 9.2, "centre_eV": -3.16, "lower_mark_eV": -5.5, "upper_mark_eV": -0.7}, "Pt 5d": {"electrons_per_atom": 9.1, "centre_eV": -3.05, "lower_mark_eV": -5.5, "upper_mark_eV": -0.6}, "Cu 3d": {"electrons_per_atom": 9.7, "centre_eV": -2.35, "lower_mark_eV": -4.2, "upper_mark_eV": -0.9}}, "states_at_the_fermi_level_per_eV_per_atom": 0.86, "mean_states_per_eV_per_atom_in_ranges_from_the_fermi_level": {"−1.5 to 0 eV": 1.63, "−0.3 to 0 eV": 1.19, "0 to 0.3 eV": 0.65, "0 to 1.5 eV": 0.36}, "shares_at_the_fermi_level_percent": {"Pt 5d": 53, "Cu 3d": 18, "Pd 4d": 13, "the rest": 16}, "states_at_the_fermi_level_per_eV_per_atom_of_its_element": {"Pd 4d": 1.31, "Pt 5d": 0.92, "Cu 3d": 0.38}}, "ground_state": {"method": "r²SCAN", "program": "our DFT code", "energy_above_hull_meV_per_atom": 35, "magnetic_order": "none"}, "notes_on_the_results": {"notes": ["Within 1.5 eV of the Fermi level the density of states, per eV and atom and averaged over about 0.1 eV, is highest (2.08) at the lower end of that range. Within 1.5 eV of the Fermi level it is lowest (0.21) at the upper end of that range."]}, "run_times": {"this_property": ["Our DFT code, r²SCAN single point with density of states (12 atoms, 336 k-points, 1,680-point k-mesh for the density of states): 2.4 min on 16 vCPUs (Intel Xeon)."]}}